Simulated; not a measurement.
{"formula": "Nb2NiIr", "space_group": "P4/mmm", "property": "Bader charges", "method": {"name": "r²SCAN, with Bader's analysis of the density", "program": "our DFT code", "known_error": "In our tests on over 100 crystals, our DFT code's and VASP's mean charges of an element differed by 0.01 e in the median, and by about 0.3 e at most, in perchlorates, where our DFT code's match a calculation with all the electrons."}, "notes": ["A Bader charge is not an oxidation state: in a salt it's usually smaller, and in an alloy it also counts how the atoms share the space.", "Our own script averages the atoms' charges, and gives any maximum of the density on a bond between two like atoms of a non-metal or metalloid to those atoms.", "Electrons between the atoms, as in an electride, count as an atom's unless the density has a maximum there.", "The values leave out spin–orbit coupling."], "values": {"mean_charges_e": {"Nb": 1.0, "Ni": -0.51, "Ir": -1.49}, "mean_basin_volumes_Å3": {"Nb": 13.4, "Ni": 13.0, "Ir": 20.1}}, "structure": {"cell": {"a": 3.922, "c": 3.892}, "sites": [["Nb", "2e", 0, 0.5, 0.5], ["Ni", "1a", 0, 0, 0], ["Ir", "1c", 0.5, 0.5, 0]], "relaxed_in": "r²SCAN", "starting_structure": "a calculated one from the Alexandria database"}, "ground_state": {"method": "r²SCAN", "program": "our DFT code", "energy_above_hull_meV_per_atom": 79, "magnetic_order": "none"}, "run_times": {"this_property": ["Our DFT code, r²SCAN single point with Bader charges (4 atoms, 3,528 k-points): 18 s on 4 vCPUs (AMD EPYC)."]}}